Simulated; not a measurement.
{"formula": "Sr2AlNbO6", "space_group": "Fm-3m", "property": "relaxed structure and ground state", "method": {"name": "BLYP", "program": "dft", "in_general": "The crystal is relaxed with density functional theory in a plane-wave PAW code, using BLYP, a GGA functional, with spin. DFT starts from a learned potential's guess (PET-MAD or PET-OMat) where that lies near the starting structure, and from the starting structure too where the guess goes far. A few collinear magnetic orders are tried wherever a moment survives, and the relaxation keeps the starting symmetry unless such an order lowers it. All this is at 0 K, for perfectly ordered crystals, without zero-point energy, spin–orbit coupling, a Hubbard U or long-range dispersion forces."}, "values": {"volume_Å3_per_atom": 12.41, "density_g_per_cm3": 5.23, "formation_energy_eV_per_atom": -3.131, "band_gap_eV": 2.99, "least_direct_gap_eV": 2.99, "magnetic_order": "none"}, "structure": {"cell": {"a": 7.918}, "sites": [["Sr", "8c", 0.25, 0.25, 0.25], ["Al", "4a", 0, 0, 0], ["Nb", "4b", 0.5, 0.5, 0.5], ["O", "24e", 0.2459, 0, 0]], "relaxed_in": "BLYP", "starting_structure": "a calculated one from the Materials Cloud three-dimensional crystals database, as copied in the data set Massive Atomic Diversity", "before_relaxation": {"space_group": "Fm-3m", "cell": {"a": 7.768}, "sites": [["Sr", "8c", 0.25, 0.25, 0.25], ["Al", "4a", 0, 0, 0], ["Nb", "4b", 0.5, 0.5, 0.5], ["O", "24e", 0.2455, 0, 0]]}}, "notes_on_the_results": {"notes": ["Relaxed Sr₂AlNbO₆: space group Fm-3m, 10 atoms in the primitive cell, 12.41 Å³ per atom, 5.23 g/cm³", "Neighbours: Sr has 12 O at 2.80 Å [SrO₁₂ cuboctahedron]. Al has 6 O at 1.95 Å [AlO₆ octahedron]. Nb has 6 O at 2.01 Å [NbO₆ octahedron]. O has 1 Al at 1.95 Å, 1 Nb at 2.01 Å (Al–O–Nb 180°) and 4 Sr at 2.80 Å. The shortest Sr–Al distance is 3.43 Å, Sr–Nb 3.43 Å, Sr–Sr 3.96 Å and Al–Nb 3.96 Å.", "Formation energy: −3.131 eV per atom, from fcc Sr (space group Fm-3m), fcc Al (space group Fm-3m), bcc Nb (space group Im-3m) and O₂ molecules.", "Magnetism: no moments survive from a start with parallel spins.", "Band gap (BLYP): 2.99 eV, direct, at Γ."]}, "run_times": {"this_calculation": ["BLYP single point, 2 runs (10 atoms): 3 s (7×7×7 k-mesh) and 4 s (4×4×4 k-mesh, spin-polarised) on 4 vCPUs (AMD EPYC).", "BLYP relaxation (10 atoms, 4×4×4 k-mesh, 5 steps): 4 s on 4 vCPUs (AMD EPYC).", "BLYP single point with band energies, 2 runs (10 atoms, 4×4×4 k-mesh): 2 s (bands at 2 k-points) and 3 s (bands at 32 k-points) on 4 vCPUs (AMD EPYC).", "Together these used 64 vCPU-seconds."]}}